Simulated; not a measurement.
{"formula": "CeMnON", "space_group": "Pmc2_1", "property": "effective masses", "method": {"name": "r²SCAN without spin–orbit coupling or phonons, as the bare bands' conductivity masses, averaged over each edge's carriers at 300 K", "program": "The DFT code and BoltzTraP2 26.3.1", "known_error": "Our tests don't cover masses that fail their checks, or that are from a gap under 0.1 eV."}, "notes": ["Values are capped at 50 mₑ. A heavier mass is only rough, and the interpolation's noise can make it far too light.", "The remaining notes are on the crystal's structure and ground state.", "r²SCAN leaves the 4f electron of trivalent Ce at the Fermi level, which can make an insulator a metal. A partly filled 4f shell has several states in r²SCAN, and a calculation can end in one that is up to 0.1 eV per atom above the lowest.", "Beside the open 4f shell of trivalent Ce, Eu or Yb, the gap in r²SCAN usually opens at the 4f levels, and was 4 to 8 times too narrow in our tests on five oxides.", "r²SCAN can choose the wrong magnetic order, or give one to a crystal that really has none."], "caution": "Some of these results are doubtful; see the notes after them.", "structure": {"cell": {"a": 3.551, "b": 5.604, "c": 5.84}, "sites": [["Ce", "2a", 0, 0.2154, 0], ["Mn", "2b", 0.5, 0.2422, 0.4706], ["O", "2a", 0, 0.3908, 0.3864], ["N", "2b", 0.5, 0.0338, 0.7459]], "relaxed_in": "r²SCAN", "starting_structure": "a calculated one from the Open Quantum Materials Database"}, "values": {"electron_mass_mₑ": null, "hole_mass_mₑ": null}, "ground_state": {"method": "r²SCAN", "program": "dft", "energy_above_hull_meV_per_atom": 243, "magnetic_order": "antiferromagnetic"}, "notes_on_the_results": {"notes": ["Carrier masses, by BoltzTraP2 on the DFT code's bands in r²SCAN without spin–orbit coupling, whose gap is 0.06 eV. They are averaged over the carriers in all of a band edge's valleys at 300 K, with one relaxation time, and over magnetic domains. The figures in these notes are only a guide, and aren't given as values.", "Electrons: 1.59 mₑ along a, 1.67 along c and 2.79 along b, with a harmonic mean of 1.90. Their density-of-states mass, with all bands and valleys, is 2.13 mₑ. At the edge's own wavevector, the next band of its spin lies 0.59 eV higher. Among the states within 0.1 eV of the edge, that vertical distance falls to about 0.43 eV.", "Holes: 4.07 mₑ along a, 21.6 along c and 59 along b, with a harmonic mean of 9.71. Their density-of-states mass, with all bands and valleys, is 15.0 mₑ. At the edge's own wavevector, the next band of its spin lies 0.10 eV lower. Among the states within 0.1 eV of the edge, that vertical distance falls to zero.", "The magnetic cell is twice as large as the crystal's primitive cell. That folds the bands, so the next band can be the same one, brought from another wavevector.", "With a gap under 0.1 eV the masses are unsure, since a slight error in the levels could close it, or change a light mass greatly."]}, "run_times": {"this_property": ["r²SCAN single point with band energies, 6 runs (16 atoms, 360 k-points, spin-polarised): from 47 s (bands at 75 k-points) to 3.9 min (bands at 320 k-points) on 16 vCPUs, summing to 13 min.", "BoltzTraP2, band interpolation and Boltzmann transport (16 atoms, 8 bands, 586 irreducible k-points): 6 s on 4 vCPUs (AMD EPYC).", "Together these used 3.5 vCPU-hours."]}}